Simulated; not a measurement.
{"formula": "FePt9Ga2", "space_group": "P4/mmm", "property": "plasma frequency and Fermi velocity", "method": {"name": "r²SCAN", "program": "The DFT code and BoltzTraP2 26.3.1", "known_error": "In our tests on 28 metals, its plasma frequencies missed the measured ones by 13% in the median and were mostly too high, most of all in the magnets Fe and FeSn, at 1.7 and 2.6 times the measured."}, "notes": ["BoltzTraP2 interpolated the bands from 5004 irreducible k-points. The sums over the Fermi surface are at 300 K, without spin–orbit coupling. The plasma frequency is Drude's, unscreened. All electrons are taken to have one mean free path λ, which isn't calculated. Correlations that make electrons heavier are left out.", "These are the figures of the magnetic order that is given, and can change much with that order.", "The remaining notes are on the crystal's structure and ground state.", "r²SCAN puts the magnetic metals Cr, Fe and Co too low in energy beside many of their compounds, so one that has been made can seem unstable, most of all where that element is among its competing phases.", "r²SCAN can give a metal moments that are too large, or that the real one lacks, and can choose the wrong order."], "structure": {"cell": {"a": 3.898, "c": 11.723}, "sites": [["Fe", "1a", 0, 0, 0], ["Pt", "1c", 0.5, 0.5, 0], ["Pt", "2e", 0, 0.5, 0.5], ["Pt", "2h", 0.5, 0.5, 0.3328], ["Pt", "4i", 0, 0.5, 0.1646], ["Ga", "2g", 0, 0, 0.3336]], "relaxed_in": "r²SCAN", "starting_structure": "a calculated one from the Alexandria database"}, "values": {"plasma_frequency_eV": 3.82, "rms_fermi_velocity_1e5_m_per_s": 3.65, "resistivity_times_mean_free_path_1e-16_ohm_m2": 13.1, "lowest_plasma_frequency_eV": 3.47, "highest_plasma_frequency_eV": 3.99, "resistivity_times_mean_free_path_along_best_axis_1e-16_ohm_m2": 12.1, "resistivity_times_mean_free_path_along_worst_axis_1e-16_ohm_m2": 15.6}, "ground_state": {"method": "r²SCAN", "program": "dft", "energy_above_hull_meV_per_atom": 12, "magnetic_order": "antiferromagnetic"}, "notes_on_the_results": {"notes": ["The plasma frequency is 3.99 eV in the ab plane and 3.47 along c, with a root mean square of 3.82. On their own k-mesh, these sums have 0.62 states per eV and atom at the Fermi level.", "The resistivity times λ is 12.1 × 10⁻¹⁶ Ω m² in the ab plane and 15.6 along c, with a harmonic mean of 13.1."]}, "run_times": {"this_property": ["r²SCAN single point with band energies, 43 runs (24 atoms, 270 k-points, spin-polarised): from 58 s (bands at 50 k-points) to 3.2 min (bands at 262 k-points) on 16 vCPUs (AMD EPYC), summing to 93 min.", "BoltzTraP2, band interpolation and Boltzmann transport, 5 runs (24 atoms): from 4 s (24 bands, 50 irreducible k-points) to 25 s (26 bands, 1,836 irreducible k-points) on 4 vCPUs (Intel Xeon), summing to 46 s.", "BoltzTraP2, band interpolation and Boltzmann transport (24 atoms, 26 bands, 5,004 irreducible k-points): 1.8 min on 32 vCPUs (AMD EPYC).", "Together these used 26 vCPU-hours."]}}